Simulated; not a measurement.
{"formula": "Li2CN2", "space_group": "I4/mmm", "property": "point defect", "of": {"defect": "V on Li's site"}, "method": {"name": "r²SCAN supercell at one k-point, searched from several starting structures in PBEsol, relaxed in VASP, given its energies by single points in our DFT code, corrected for its size, and set against HSE06's band edges", "program": "VASP 6.6.1 for the supercells' structures, with our DFT code for their energies, our DFT code for the band edges and the permittivity, and pydefect 0.10.1 for the correction", "known_error": "Twenty-nine levels of Ti to Cu, nearly all in tetrahedral semiconductors, were 0.2 eV from measured ones on average, but both in gaps of over 3.5 eV were 0.8 too high; formation energies were 0.5 eV off for Schottky and Frenkel pairs, nearly all in halides, and a like calculation of neutral oxygen vacancies was 0.8 eV off. All those tests but the oxygen vacancies' had VASP's energies for the supercells, and not our DFT code's. The cells weren't relaxed again in our DFT code, which would usually change the energies only slightly. A capture's relaxation and emission peak are more sensitive to that."}, "notes": ["Charges from +4 to −4 were calculated, in a supercell of 80 atoms whose images lie 10.3 Å apart. There, at one mean-value k-point, away from Γ, VASP relaxed 53 defect structures with PBEsol, and then, with r²SCAN, the best at each charge that the defect held. A relaxation stops, often at its first step in the second functional, once it is predicted to gain under 4 meV more in the first or 8 meV in the second, and that gain is counted. One that runs out of steps may have up to 50 meV left. The size correction (after Kumagai and Oba) uses a static permittivity of 4.0 to 7.0 by axis.", "The remaining notes are on the crystal's structure and ground state.", "The gap in r²SCAN is typically 20 to 30% too narrow, by our tests."], "caution": "Some of these results are doubtful; see the notes after them.", "values": {"host_band_gap_eV": 4.89, "stable_charges": [2, 1, 0, -1, -2], "transition_levels": [{"charges": "+2/+1", "above_valence_band_eV": 1.46, "below_conduction_band_eV": 3.43}, {"charges": "+1/0", "above_valence_band_eV": 3.28, "below_conduction_band_eV": 1.61}, {"charges": "0/-1", "above_valence_band_eV": 3.96, "below_conduction_band_eV": 0.94}, {"charges": "-1/-2", "above_valence_band_eV": 4.81, "below_conduction_band_eV": 0.08}], "formation_energy_with_fermi_level_at_valence_band_top_eV": {"+3": 0.34, "+2": -0.31, "+1": 1.15, "0": 4.44, "-1": 8.39, "-2": 13.2}, "formation_energy_with_fermi_level_in_mid_gap_eV": 3.6, "growth_for_these_energies": {"favours_the_defect": "most", "chemical_potentials_from_elements_at_0_K_eV": {"V": -1.49, "Li": -0.7}, "in_equilibrium_with": ["elemental C", "solid VN from the Materials Project"]}, "unpaired_electrons": {"+2": 2, "+1": 3, "0": null, "-1": 3, "-2": 2}, "capture_of_a_carrier": {"charge_before": 0, "captures": "hole", "zero_phonon_line_eV": 3.28, "relaxation_energy_eV": 1.09, "mean_phonon_energy_meV": 80, "huang_rhys_factor": null, "classical_barrier_to_nonradiative_capture_eV": 1.11, "emission_peak_if_radiative_eV": 2.2, "emission_width_at_300_K_eV": 0.73}}, "structure": {"cell": {"a": 3.656, "c": 8.705}, "sites": [["Li", "4d", 0, 0.5, 0.25], ["C", "2a", 0, 0, 0], ["N", "4e", 0, 0, 0.141]], "relaxed_in": "r²SCAN", "starting_structure": "a measured one from the Crystallography Open Database"}, "ground_state": {"method": "r²SCAN", "program": "our DFT code", "energy_above_hull_meV_per_atom": 0, "magnetic_order": "none"}, "notes_on_the_results": {"notes": ["Aligned by the mean electrostatic potential, HSE06's valence-band top lies 0.53 eV below r²SCAN's, and its conduction-band bottom 0.29 eV above r²SCAN's, whose gap is 4.07 eV with the supercell's settings. Unless it is said below, a deep level stays put while those edges move, so its depth changes by that edge's shift.", "The formation energies and levels are from single points in our DFT code with r²SCAN, at the same k-point, on the structures that VASP relaxed: the perfect cell's and the defect's at charges of +4, +3, +2, +1, 0, −1, −2, −3 and −4. The elements' energies are our DFT code's too, as the chemical potentials are. The structures, the spins, the orbitals that decide which states count and the relaxation that follows a capture are VASP's. So are r²SCAN's own gap and band edges above, and the energy by which the perfect crystal traps a carrier, which therefore compares only roughly with the energies here.", "At a charge of +2, with two unpaired electrons and 94% of the atoms' spin on one V, it has 4 N at 1.97 Å, where Li had 4 N at 2.06 Å. At a charge of +1, with three unpaired electrons and 94% of the atoms' spin on one V, it has 4 N at 2.09 Å, where Li had 4 N at 2.06 Å. At a charge of 0, with four unpaired electrons and 89% of the atoms' spin on one V, it has 4 N at 2.10 to 2.23 Å and 1 C at 2.40 Å, where Li had 4 N at 2.06 Å, and lies 0.5 Å off the site. At a charge of −1, with three unpaired electrons and 91% of the atoms' spin on one V, it has 4 N at 1.96 to 2.29 Å and 1 C at 2.10 Å, where Li had 4 N at 2.06 Å, and lies 0.6 Å off the site. At a charge of −2, with two unpaired electrons and 87% of the atoms' spin on one V, it has 2 C at 2.00 Å, 3 N at 2.00 to 2.36 Å and 5 Li at 2.66 to 2.87 Å, where Li had 4 N at 2.06 Å and 4 Li at 2.59 Å (of which 1 N is now 3.01 Å away), and lies 1.1 Å off the site.", "At a charge of 0 the defect can capture a hole from the valence-band top, which frees 3.28 eV. The atoms then move, and give 1.09 eV to phonons, so the emission peaks at 2.20 eV. Of that relaxation, 0.33 eV is the correction for the cell's size, mostly for the ions' polarisation beyond it. The motion and its forces are only those within the cell. By the forces that set off that motion, the phonons' mean energy is 80 meV, and so the Huang–Rhys factor is 14. That makes the band 0.69 eV wide at half its height in the cold, and 0.73 eV at 300 K. The two states' parabolas cross 1.1 eV up, which is the classical barrier to capture without light. Any error in HSE06's gap passes into these energies. Stiff modes rule the phonons' mean energy, and far softer ones may rule the atoms' motion, so that Huang–Rhys factor can't be trusted. This isn't the light of a transition within V's own d or f shells, which wasn't calculated. The hole is taken from its band's edge, though by this method it first traps itself in this crystal, by 0.26 eV, which would lower the zero-phonon line by as much. In our tests in GaN, this method's emission peaks were 0.15 to 0.9 eV too low.", "Where V has a partly filled d or f shell, its levels are less sure, since r²SCAN misplaces such a shell. The spin isn't settled, since with two unpaired electrons the charge of 0 lies only about 0.06 eV higher than with four. That near the conduction-band bottom, and at so high a charge, (−1/−2) may not lie in the gap at all, given the error of the correction for the cell's size.", "With the Fermi level at the valence-band top, the formation energy is 2.57 eV at a charge of +4, 19.47 eV at −3 and 26.65 eV at −4. By these runs those charges are never stable, and in a larger cell the defect may not keep them.", "N₂ is taken as no richer than at 1000 K and 1 bar, and all else is at 0 K. With the Fermi level less than 0.15 eV above the valence-band top its energy is below zero, so it would form until it had pushed the Fermi level back.", "The size correction reaches 3.8 eV, so the energy at a charge of +3 and +2 is less sure. The level (−1/−2) lies inside r²SCAN's own conduction band, and would leave the gap if it moved with that edge to HSE06's. Only the nearest neighbours are listed, so longer bonds may be left out. HSE06 often makes so wide a gap too narrow, by a few tenths of an eV or, in the widest, by over 2 eV, so levels may lie further from one edge or both than is given, and one just inside the true gap may be missed. The edges' error also passes into the formation energies of charged states, and of those with a shallow or localised carrier.", "The remaining notes are on the crystal's structure and ground state.", "Learned potentials relaxed some other structures of this formula and put them higher, and DFT didn't calculate them, so one may still be lower."]}, "run_times": {"this_property": ["Our DFT code, r²SCAN single point (5 atoms, 147 k-points): 4 s on 4 vCPUs (AMD EPYC).", "Our DFT code, HSE06 single point with band energies (5 atoms, 75 k-points, bands at 1 k-point): 4 s on 16 vCPUs (AMD EPYC).", "Our DFT code, r²SCAN single point with band energies (5 atoms, 432 k-points, bands at 4 k-points): 5 s on 4 vCPUs (AMD EPYC).", "Our DFT code, r²SCAN DFPT Γ-point phonons, permittivity and Born charges with their ground state (5 atoms, 147 k-points, further k-points of its own for the field's response): 12 s on 4 vCPUs (AMD EPYC).", "pydefect, finite-size charge corrections, 61 runs: 2 to 5 s each on 4 vCPUs, summing to 2.4 min.", "Our DFT code, r²SCAN single point, 10 runs (80 atoms, 1 k-point): from 29 s (charged cell) to 73 s (spin-polarised, charged cell) on 4 vCPUs (Intel Xeon), summing to 8.9 min.", "Its runs, timed or not, include those on the perfect crystal, and any on an element, but not those behind its hull of competing phases."]}}